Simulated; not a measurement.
{"property": "capture of carriers at a defect's level", "host": "wurtzite AlN", "formula": "AlN", "space_group": "P6_3mc", "defect": "a vacancy of Al next to an interstitial H", "symbol": "v_Al–H_i", "level": "(-1/-2)", "series": ["Capture at the levels of v_Al–H_i in wurtzite AlN", "Capture at the (-1/-2) level of v_Al in wurtzite AlN, alone and with a neighbouring defect", "Capture at the (-1/-2) level of H_i in wurtzite AlN, alone and with a neighbouring defect"], "method": "Every value is calculated by DFT, and not measured, in our plane-wave PAW DFT code. Each is under its method's name: the screened hybrid HSE06; DD-r²SCAN, which is r²SCAN with a share of 1/ε∞ = 0.236 of unscreened exact exchange; the middle-range hybrid HISS; or plain r²SCAN, whose gap is too narrow. The cell has 160 sites, on r²SCAN's lattice, with one mean-value k-point and smooth cutoffs centred on 480 eV (HSE06 and HISS) and 510 eV (DD-r²SCAN and r²SCAN). Each charge's start came from a search of many sites, shapes and spins in r²SCAN and HSE06, on an earlier build. HSE06 relaxed those starts. To find two states that a downhill path joins, one charge's structure is then given the other charge and relaxed. Each method relaxed both states at those spins, and followed each along the line through the minima, with closed shells kept unpolarised. Lower electronic states were searched for at both minima's structures, and not at the other points. The points take a looser SCF tolerance than the default, which moved a test's energy by under 0.2 meV. Where the carrier leaves its orbital on the defect, the difference of the two curves is extended as a straight line. Levels have Kumagai and Oba's correction (Phys. Rev. B 89, 195205), and count from that method's own band edges. The ions beyond the cell are added, as a second vibration that a point charge displaces, to the relaxation energies, Huang–Rhys factors, light, barriers and cross-sections. Cross-sections follow Alkauskas, Yan and Van de Walle (Phys. Rev. B 90, 075202), on each method's anharmonic curves. All take HSE06's electron–phonon coupling with the bands within 26 meV of the edge, uncorrected for the cell's charge, and a point charge's Sommerfeld factor at HSE06's harmonic mean mass. That analysis is by our own code. There is no spin–orbit coupling, dispersion term, vibrational entropy or narrowing of the gap by vibrations.", "lab_check": {"result": "This kind missed most of the marks that were set before it was compared with measurements. Only its levels passed. The figures are HSE06's, mostly for Si, Ge and GaN, and no gate oxide or silicon nitride was checked.", "levels": "Passed in HSE06 and DD-r²SCAN, and missed in the other two. 55 of 57 were found, and missed by 0.13 eV on average (10% of the gap), and by up to 0.67. DD-r²SCAN's missed by 0.13, HISS's by 0.18 and r²SCAN's by 0.28. Differences within a host missed by 0.14 eV, which is 90% of their mean size, though those over 0.2 eV had the right sign in 93% of pairs. The only three in oxides (Ga₂O₃ and ZnO) were all about 0.4 eV too shallow (34 to 71% of their depth). HSE06's gaps of GaN and AlN are 8% too narrow, and the other hybrids' 5 to 16% too wide. Oxides' gaps may be further off.", "relaxation_energies": "Missed. 20 were too large by 0.17 eV on average (53% of the measured mean), as an offset and not a factor, and the other hybrids' were larger still. In GaN about 0.07 eV of that comes from how the measured ones are defined. Changes within a host were good to 28%, and those over 0.1 eV had the right sign in 96% of pairs. Ten phonon energies were 37% too low, largely as they leave out the ions beyond the cell.", "light": "Missed. All 16 energies were too low, by 0.45 eV on average (17%; DD-r²SCAN's missed by 12% and HISS's by 11%) and by up to 1.3 in ZnO, though changes over 0.2 eV within a host all had the right sign. Ten widths in GaN were within 11% on average, but their order was unreliable.", "cross_sections": "Missed badly. 30 of 44 got a value. The 16 that release under three times their relaxation energy were off by a median factor of 10, and by up to 10⁵. The other 14 were off by a median factor of about 6,000, and by up to 10¹⁰ or more, nearly all too low, as were all 7 at attractive centres.", "barriers": "Missed. The cross-sections' own had a value for only 11, which missed by 0.02 eV on average, or as much as their size. Of the 16 classical barriers on the curves, 8 were under 0.1 eV, and the rest were 0.12 to 2.3 eV. So a high barrier or a small cross-section here doesn't show that the real capture is slow."}, "known_error": "A random sample, of 69 levels of 25 defects, was repeated in HSE06 in a cell about twice as large, at one k-point. In gaps over 2 eV the levels moved by 0.3% of the gap on average, the relaxation energies by 1.5% of their mean and the barriers by 5% of theirs. In narrower gaps those were 1.3%, 7% and 27%, the last mostly in a few cases. Cross-sections typically moved under twofold, but at worst by over 10⁵ (in Ge). By the later, fuller set of those repeats, about one in nine distances between the minima, and one in seven Huang–Rhys factors, moved by 10% or more. Searching 26 crossings in all coordinates changed their barriers by about 20% of their mean, and lowered 5 by over 0.1 eV. In a small cell, VASP's HSE06 repeated 172 sums of the two relaxation energies to 0.3% of their mean in the wider gaps, and to 0.5% in the narrower. In one more it ended in another electronic state, and was 55% higher. A barrier that rests on an extended curve is rough. Searching 61 defects again, with three times the random moves, found a lower state at 7 of their 183 stable charges (4%).", "definitions": "Q is the mass-weighted distance along the straight line from the higher charge's minimum (x = 0) to the lower's (x = 1). A charge's relaxation energy is its energy at the other's structure above its own minimum. Its phonon energy is from the cell's curvature along Q about that minimum, and its Huang–Rhys factor counts the phonons in its relaxation. A barrier on the curves is the least classical energy at which the two states meet, with the carrier at its band's edge. Tunnelling or a crossing off the line can make a real activation energy far lower, and a repulsive centre's field adds to it. Marcus's is (released − λ)²/4λ, for the mean relaxation energy λ, where the two are within twofold. A capture is inverted if it releases more than the final charge's relaxation energy. Light's energies are vertical ones, between the level and that band's edge. They're given where they lie in the gap and both charges keep the carrier on the defect, and don't show that it glows. A width is at half height, for a Gaussian. It takes one vibration along the line for all those in the cell, and so is narrower than they would give wherever soft and stiff ones both take part. A cross-section is for direct capture by many phonons alone, into one final structure, and is the coefficient over √(3kT/m), with the density-of-states mass. It leaves out capture through excited or hydrogen-like states, other vibrations, Auger capture and light, so a real one can be far larger. The carrier is taken to be in its band, though many oxides trap holes by themselves. A host's atom between the sites, with an empty site beside it, has sometimes just swung aside by about 1 Å, with its bonds whole. A small v is a vacancy.", "notes_with_values_in_HSE06_unless_they_name_another_method": ["Some of these results are doubtful; see the notes after them."], "band_gap_eV": {"HSE06": 5.59, "DD-r²SCAN": 6.65, "HISS": 6.62, "r²SCAN": 4.91}, "level_above_valence_band_eV": {"HSE06": 2.28, "DD-r²SCAN": 2.86, "HISS": 2.79, "r²SCAN": 1.84}, "distance_between_the_minima_u½Å": {"HSE06": 1.14, "DD-r²SCAN": 1.18, "HISS": 1.19, "r²SCAN": 1.0}, "longest_move_of_an_atom_Å": {"HSE06": 0.11, "DD-r²SCAN": 0.12, "HISS": 0.12, "r²SCAN": 0.1}, "part_of_each_relaxation_energy_from_ions_beyond_the_cell_eV": 0.2, "states": [{"charge": -1, "net_spin_μB": 1, "structure_in_HSE06": "One H lies between the sites, with 1 N at 1.03 Å. A 4-fold site of Al is empty, 0.95 Å from the H.", "relaxation_energy_eV": {"HSE06": 0.62, "DD-r²SCAN": 0.75, "HISS": 0.9, "r²SCAN": 0.46}, "phonon_energy_meV": {"HSE06": 59, "DD-r²SCAN": 62, "HISS": 64, "r²SCAN": 53}, "Huang_Rhys_factor": {"HSE06": 9.0, "DD-r²SCAN": 11.0, "HISS": 13.0, "r²SCAN": 6.7}}, {"charge": -2, "net_spin_μB": 0, "structure_in_HSE06": "One H lies between the sites, with 1 N at 1.03 Å. A 4-fold site of Al is empty, 0.94 Å from the H.", "relaxation_energy_eV": {"HSE06": 0.8, "DD-r²SCAN": 0.88, "HISS": 0.93, "r²SCAN": 0.63}, "phonon_energy_meV": {"HSE06": 63, "DD-r²SCAN": 66, "HISS": 67, "r²SCAN": 61}, "Huang_Rhys_factor": {"HSE06": 11.0, "DD-r²SCAN": 12.0, "HISS": 13.0, "r²SCAN": 8.8}}], "electron_capture": {"reaction": "v_Al–H_i(-1) + e⁻ → v_Al–H_i(-2)", "centre": "repulsive", "energy_released_eV": {"HSE06": 3.31, "DD-r²SCAN": 3.78, "HISS": 3.83, "r²SCAN": 3.07}, "barrier_on_the_curves_eV": {"DD-r²SCAN": "over 2.5"}, "Marcus's_barrier_eV": {"HSE06": 2.37, "DD-r²SCAN": "over 2.5", "HISS": 2.32, "r²SCAN": "over 2.5"}, "emitted_light_eV": {"HSE06": 2.51, "DD-r²SCAN": 2.9, "HISS": 2.9, "r²SCAN": 2.44}, "its_width_at_0_K_eV": {"HSE06": 0.58, "DD-r²SCAN": 0.6, "HISS": 0.62, "r²SCAN": 0.53}, "absorbed_light_that_frees_the_carrier_eV": {"HSE06": 3.94, "DD-r²SCAN": 4.53, "HISS": 4.73, "r²SCAN": 3.53}, "doubts_on_the_cross_section": "In HSE06 the capture releases over three times its relaxation energy, where one vibration gives far too little, and other routes usually take over.", "direct_multiphonon_cross_section_at_300_K_cm²": {"HSE06": "under 1e-24", "DD-r²SCAN": "under 1e-24", "HISS": "under 1e-24", "r²SCAN": "under 1e-24"}, "in_HSE06": {"coupling_eV_per_u½Å": 0.0099, "coupling_taken_at": "v_Al–H_i(-1)", "Sommerfeld_factor_at_300_K": 0.0077}}, "hole_capture": {"reaction": "v_Al–H_i(-2) + h⁺ → v_Al–H_i(-1)", "centre": "attractive", "energy_released_eV": {"HSE06": 2.28, "DD-r²SCAN": 2.86, "HISS": 2.79, "r²SCAN": 1.84}, "barrier_rests_on_an_extended_curve_in": "HSE06, DD-r²SCAN, HISS and r²SCAN", "Marcus's_barrier_eV": {"HSE06": 0.86, "DD-r²SCAN": 1.29, "HISS": 0.96, "r²SCAN": 0.77}, "emitted_light_eV": {"HSE06": 1.66, "DD-r²SCAN": 2.11, "HISS": 1.89, "r²SCAN": 1.38}, "its_width_at_0_K_eV": {"HISS": 0.59, "r²SCAN": 0.41}, "absorbed_light_that_frees_the_carrier_eV": {"HSE06": 3.08, "DD-r²SCAN": 3.74, "HISS": 3.72, "r²SCAN": 2.47}, "doubts_on_the_cross_section": "In HSE06 the capture releases over three times its relaxation energy, where one vibration gives far too little, and other routes usually take over. An attractive centre often captures much faster through its hydrogen-like states.", "direct_multiphonon_cross_section_at_300_K_cm²": {"HSE06": 2.9e-19, "DD-r²SCAN": 3.7e-21, "HISS": 4.9e-20, "r²SCAN": 8.3e-20}, "its_range_among_the_hybrids_in_decades": 1.9, "in_HSE06": {"coupling_eV_per_u½Å": 0.05, "coupling_taken_at": "v_Al–H_i(-1)", "Sommerfeld_factor_at_300_K": 32.0, "coefficient_at_300_K_cm³_per_s": 2.7e-12, "cross_section_cm²": {"150 K": 3.1e-19, "450 K": 5.9e-19}, "its_activation_energy_near_300_K_eV": 0.02}}, "agreement_between_methods": {"the_level_lies": {"in the gap's lower half": "HSE06, DD-r²SCAN, HISS and r²SCAN"}, "the_lower_barrier_on_the_curves_is": {"the hole's": "HSE06, DD-r²SCAN, HISS and r²SCAN"}, "the_electron's_capture_is": {"inverted": "HSE06, DD-r²SCAN, HISS and r²SCAN"}, "the_hole's_capture_is": {"inverted": "HSE06, DD-r²SCAN, HISS and r²SCAN"}, "range_of_λ_among_the_hybrids_as_percent_of_its_mean": 25}, "atoms_in_HSE06": {"orbital_that_takes_the_carrier": "By Löwdin's projections at x = 0.5 and one k-point, which can make like atoms differ, it has 62% on N4 (mostly p), 7% on N2 (mostly p) and 7% on N3 (mostly p), and 4% on the half of the atoms that is furthest from the defect.", "bonds_and_near_distances_that_change_most_Å_from_-1_to_-2": ["N2–N4 3.362 → 3.463", "N3–N4 3.363 → 3.461", "N4–Al4 1.874 → 1.791", "Al7–N7 1.908 → 1.987", "Al6–N4 1.873 → 1.799", "N4–Al5 1.873 → 1.799", "N3–N2 3.358 → 3.404", "N6–Al6 1.871 → 1.902", "N5–Al5 1.871 → 1.902"], "shortest_distances_between_a_vacancy's_neighbours_Å": ["N–N 3.29 → 3.31 (3.11 in the perfect crystal)", "N–N 3.29 → 3.31 (3.11 in the perfect crystal)", "N–N 3.34 → 3.38 (3.07 in the perfect crystal)", "N–N 3.36 → 3.40 (3.11 in the perfect crystal)", "N–N 3.36 → 3.46 (3.07 in the perfect crystal)", "N–N 3.36 → 3.46 (3.07 in the perfect crystal)"], "columns": "atom | place at x = 0, in Å from the defect's middle | move to x = 1, in Å | moments at x = 0 and 1, in μB | Bader charges likewise", "nearest_atoms": ["H1 | 0.00 0.44 -0.17 | 0.00 0.01 0.05 | 0.00 0.00 | 0.43 0.44", "N1 | 0.00 1.43 -0.44 | 0.00 -0.01 0.00 | 0.00 0.00 | -2.11 -2.12", "N2 | 1.68 -1.39 -0.42 | 0.02 -0.02 -0.04 | 0.04 0.00 | -2.38 -2.42", "N3 | -1.68 -1.39 -0.42 | -0.02 -0.01 -0.04 | 0.04 0.00 | -2.38 -2.42", "N4 | 0.00 -0.43 2.33 | 0.00 0.01 0.06 | 0.67 0.00 | -1.81 -2.43", "Al1 | 0.00 1.34 -2.35 | 0.00 -0.01 0.01 | 0.00 0.00 | 2.48 2.48", "Al2 | 1.58 2.25 0.18 | -0.01 -0.01 0.02 | 0.00 0.00 | 2.48 2.48", "Al3 | -1.58 2.25 0.18 | 0.01 -0.01 0.02 | 0.00 0.00 | 2.48 2.48", "Al4 | 0.00 1.41 2.68 | 0.00 -0.06 0.02 | 0.03 0.00 | 2.48 2.48", "Al5 | -1.60 -1.36 2.63 | 0.06 0.04 0.01 | 0.02 0.00 | 2.49 2.48", "Al6 | 1.60 -1.36 2.63 | -0.06 0.04 0.01 | 0.02 0.00 | 2.49 2.48", "N5 | -1.56 -3.15 2.08 | 0.00 0.01 0.00 | 0.00 0.00 | -2.49 -2.49", "N6 | 1.56 -3.15 2.08 | 0.00 0.01 0.00 | 0.00 0.00 | -2.49 -2.49", "Al7 | 0.00 -0.44 5.13 | 0.00 0.00 -0.11 | 0.01 0.00 | 2.48 2.49", "N7 | 0.00 -0.44 7.04 | 0.00 0.00 -0.03 | 0.00 0.00 | -2.48 -2.48"]}, "curves_in_HSE06": {"columns": "x | Q in u½Å | the cell's energy in eV above its own minimum, of v_Al–H_i(-1) | of v_Al–H_i(-2). Brackets mark a point that the curve leaves out, as one charge's electrons are changing their state there or before it, and a dash one that wasn't obtained.", "points": ["-2.19 | -2.50 | 2.597 | 5.591", "-1.05 | -1.20 | 0.600 | 2.411", "-0.51 | -0.59 | 0.145 | 1.349", "0.00 | 0.00 | 0.000 | 0.601", "0.25 | 0.29 | 0.033 | 0.342", "0.50 | 0.57 | 0.130 | 0.154", "0.75 | 0.86 | 0.283 | 0.039", "1.00 | 1.14 | (0.424) | 0.000", "1.48 | 1.69 | (0.660) | 0.146", "1.96 | 2.24 | (1.195) | 0.610", "2.44 | 2.79 | (2.062) | 1.412", "2.93 | 3.35 | (3.326) | 2.614"]}, "host_crystal": {"primitive_cell_Å": ["3.1071 0.0000 0.0000", "-1.5536 2.6908 0.0000", "0.0000 0.0000 4.9789"], "supercell_matrix": [[-4, 0, 0], [1, -2, 2], [2, 5, 0]], "nearest_image_Å": 12.4, "means_over_directions_in_r²SCAN": {"optical_permittivity": 4.24, "static_permittivity": 8.23, "mean_longitudinal_optical_phonon_meV": 113}, "masses_of_one_band_and_valley_in_HSE06": {"electron": {"density_of_states": 0.3, "harmonic_mean": 0.3}, "hole": {"density_of_states": 1.6, "harmonic_mean": 0.64}}}, "notes_on_the_results": {"notes_with_values_in_HSE06_unless_they_name_another_method": ["This v_Al–H_i(-1) lies 0.04 eV above the lowest that was found at that charge. The level between the two charges' lowest states is at 2.32 eV from the valence band's edge.", "In HSE06 and DD-r²SCAN the carrier changes its orbital on the defect between the minima. The curves keep to one orbital, so barriers beyond that change are less sure."]}, "run_times": ["HSE06 relaxation and search for lower electronic states in our DFT code, 3 runs (160 atoms): 15 to 22 s each on one H100.", "HSE06 in our DFT code: both charges' relaxations, the points of both curves, and the searches for lower electronic states (160 atoms): 133 s on one H100.", "HSE06 relaxation of the perfect supercell, and band edges in the primitive cell, in our DFT code (160 atoms): 16 s on one H200.", "HSE06 electron–phonon couplings with the band edges in our DFT code (160 atoms): 77 s on one H100.", "DD-r²SCAN in our DFT code: both charges' relaxations, the points of both curves, and the searches for lower electronic states (160 atoms): 159 s on one H100.", "DD-r²SCAN relaxation of the perfect supercell, and band edges in the primitive cell, in our DFT code (160 atoms): 17 s on one H200.", "HISS in our DFT code: both charges' relaxations, the points of both curves, and the searches for lower electronic states (160 atoms): 172 s on one H100.", "HISS relaxation of the perfect supercell, and band edges in the primitive cell, in our DFT code (160 atoms): 34 s on one H200.", "r²SCAN in our DFT code: both charges' relaxations, the points of both curves, and the searches for lower electronic states (160 atoms): 492 s on 32 vCPUs (AMD EPYC 9755).", "r²SCAN relaxation of the perfect supercell, and band edges in the primitive cell, in our DFT code (160 atoms): 12 s on one H200."]}